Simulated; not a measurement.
{"formula": "CePO4", "space_group": "P6_222", "property": "effective masses", "method": {"name": "r²SCAN+U without spin–orbit coupling or phonons, as the bare bands' conductivity masses, averaged over each edge's carriers at 300 K", "program": "The DFT code and BoltzTraP2 26.3.1"}, "notes": ["A carrier's mass is the harmonic mean over directions.", "The distance to the next band is the least at one k-point, among the states within 0.1 eV of the edge.", "The masses are averaged over magnetic domains.", "A density-of-states mass is that of one band with both spins which would hold as many carriers.", "The moments are held in their order, which a real crystal may have lost at 300 K. Another order, even of nearly the same energy, can halve or double a heavy mass.", "Values are capped at 50 mₑ. A heavier mass is only rough, and the interpolation's noise can make it far too light.", "These masses can depend strongly on the U, and with the same U two codes differed by a quarter in one of our tests. Real carriers in such a crystal may hop as small polarons, which are left out.", "The remaining notes are on the crystal's structure and ground state.", "A real form can lie above another if it is made at high pressure or temperature. DFT can also misrank two forms, as r²SCAN puts rutile above anatase, and hcp Co above bcc.", "In our tests on UO₂, CeO₂ and CeF₃, the gap in r²SCAN+U was about 1 to 3 eV too narrow (against the measured gaps in Chen and Kaltsoyannis, J. Phys. Chem. C 126, 11426, 2022; Lukens et al., Chemical Science, 2023; and Itoh et al., Journal of Luminescence, 2009).", "r²SCAN+U can choose the wrong magnetic order, or give one to a crystal that really has none."], "caution": "Some of these results are doubtful; see the notes after them.", "values": {"electron_mass_mₑ": "over 50", "electron_masses_by_direction_mₑ": {"in the ab plane": 37, "along c": "over 50"}, "electron_density_of_states_mass_mₑ": 15, "effective_density_of_conduction_states_at_300_K_per_cm3": 1.5e+21, "conduction_bottom_at": "A", "distance_to_the_next_conduction_band_of_its_spin_eV": 0.01, "distance_to_the_conduction_bottom_of_the_other_spin_eV": 0.06, "hole_mass_mₑ": "over 50", "hole_masses_by_direction_mₑ": {"in the ab plane": "over 50", "along c": "over 50"}, "hole_density_of_states_mass_mₑ": 26, "effective_density_of_valence_states_at_300_K_per_cm3": 3.3e+21, "valence_top_at": "M", "distance_to_the_next_valence_band_of_its_spin_eV": 0.0, "distance_to_the_valence_top_of_the_other_spin_eV": 0.02}, "structure": {"cell": {"a": 7.167, "c": 6.445}, "sites": [["Ce", "3c", 0.5, 0, 0], ["P", "3d", 0.5, 0, 0.5], ["O", "12k", 0.1369, 0.4469, 0.3128]], "relaxed_in": "r²SCAN+U (U = 1 eV on Ce)", "starting_structure": "a calculated one from the Materials Project"}, "ground_state": {"method": "r²SCAN+U", "program": "dft", "energy_above_hull_meV_per_atom": 30, "magnetic_order": "ferrimagnetic", "kind_of_order_is_decided_in_this_method": false}, "notes_on_the_results": {"notes": ["Electrons, whose edge lies at A: 37.2 mₑ in the ab plane and 220 along c, with a harmonic mean of 51. Their density-of-states mass, that of one band with both spins which would hold as many carriers as all their valleys do, is 15.5 mₑ. At the edge's own wavevector, the next band of its spin lies 0.13 eV higher. Among the states within 0.1 eV of the edge, that vertical distance falls to about 0.01 eV. The other spin's edge lies about 0.06 eV higher.", "Holes, whose edge lies at M: 140 mₑ in the ab plane and 69 along c, with a harmonic mean of 100. Their density-of-states mass, that of one band with both spins which would hold as many carriers as all their valleys do, is 26.1 mₑ. At the edge's own wavevector, the next band of its spin lies 0.04 eV lower. Among the states within 0.1 eV of the edge, that vertical distance falls to zero. The other spin's edge lies about 0.02 eV lower.", "The gap of these bands, 1.99 eV, is well under HSE06's, 4.71, so their edges may be other states than the real ones, or have other shapes.", "The conduction band may be cerium's 4f, which r²SCAN misplaces.", "A check of the slopes at some points suggests that the interpolation makes the holes about 7% too light.", "The remaining notes are on the crystal's structure and ground state.", "The crystal lies 30 meV per atom above another structure of this formula, a measured one (COD 9001648) in space group P2_1/c.", "The magnetic order is undecided, since the lowest states are too close to rank with confidence.", "The gap depends on the order: in r²SCAN+U and on the same k-points, another state, with opposed spins and no net moment, has a gap that is 0.08 eV wider."], "on_the_method": {"known_error": "We have no test on magnets or on bands as narrow as its electrons' and holes', whose masses depend strongly on the functional and the U, and whose real carriers often hop as small polarons."}}, "run_times": {"this_property": ["r²SCAN+U single point with band energies, 4 runs (18 atoms, 162 k-points, spin-polarised): from 73 s (bands at 52 k-points) to 2.7 min (bands at 320 k-points) on 16 vCPUs (AMD EPYC), summing to 7.8 min.", "BoltzTraP2, band interpolation and Boltzmann transport (18 atoms, 12 bands, 52 irreducible k-points): 6 s on 4 vCPUs (Intel Xeon).", "Together these used 2.1 vCPU-hours."]}}